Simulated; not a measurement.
{"formula": "CuTaS3", "space_group": "Pnma", "property": "relaxed structure and formation energy", "method": {"name": "r²SCAN", "program": "dft", "known_error": "On compounds other than oxides and halides in our tests, it missed measured formation enthalpies by 0.06 eV per atom and volumes by 1.6% on average. Its competing phases and elements may have used one too. Put on one zero, their energies agreed within 0.13 meV per atom in nine of ten, but about one magnetic run in fifty ended in another state."}, "notes": ["A learned potential took the relaxation's first steps, and DFT finished it. No distortion of lower symmetry was looked for, except any that an order of spins or orbitals brings, so the crystal may be unstable against one.", "The values with spin–orbit coupling rest on a further run, with no atom moved. All the others leave it out.", "The hull is built from a list of measured and predicted phases of these elements, in the same method. Most of those were relaxed by a learned potential and then loosely by DFT, which in a few left the potential's cell as it was.", "In our tests the cohesive energies of 22 transition metals missed by 0.4 eV per atom on average, and a compound carries its elements' errors in proportion.", "A label such as S1 counts that element's sites, in the structure's order.", "The formation energy is relative to fcc Cu, bcc Ta and orthorhombic S₈.", "r²SCAN puts Cu's and Ag's filled d levels too high, so such a compound's gap is typically 0.6 to 1.1 eV too narrow, and can close."], "caution": "Some of these results are doubtful; see the notes after them.", "structure": {"cell": {"a": 9.555, "b": 3.509, "c": 11.871}, "sites": [["Cu", "4c", 0.2289, 0.25, 0.2138], ["Ta", "4c", 0.3937, 0.25, 0.8679], ["S", "4c", 0.2765, 0.25, 0.4011], ["S", "4c", 0.4196, 0.25, 0.0985], ["S", "4c", 0.4164, 0.25, 0.6765]], "relaxed_in": "r²SCAN", "before_relaxation": {"source": "a measured one from the Crystallography Open Database", "space_group": "Pnma", "cell": {"a": 9.49, "b": 3.53, "c": 11.82}, "sites": [["Cu", "4c", 0.2309, 0.25, 0.215], ["Ta", "4c", 0.3929, 0.25, 0.87], ["S", "4c", 0.2781, 0.25, 0.406], ["S", "4c", 0.4204, 0.25, 0.1], ["S", "4c", 0.4255, 0.25, 0.685]]}}, "values": {"formation_energy_eV_per_atom": -0.919, "energy_above_hull_meV_per_atom": 0, "cohesive_energy_eV_per_atom": 5.06, "band_gap_eV": 0.62, "gap_is_direct": false, "least_direct_gap_eV": 0.64, "density_g_per_cm3": 5.68, "volume_Å3_per_atom": 19.9, "magnetic_order": "none", "formation_energy_with_spin_orbit_eV_per_atom": -0.916, "band_gap_with_spin_orbit_eV": 0.61, "least_direct_gap_with_spin_orbit_eV": 0.64, "dimensions_of_bonding": 3, "is_polar": false, "nearest_neighbours_Å": {"Cu–S": 2.27, "Ta–S": 2.28}, "neighbours": {"Cu": "4 S (1 at 2.27 and 3 at 2.28 Å) and 2 Ta at 2.79 Å [CuS₄ tetrahedron, angles 101 to 115°]", "Ta": "6 S at 2.28 to 2.75 Å and 2 Cu at 2.79 Å [TaS₆ octahedron, uneven bonds, angles 77 to 103°]", "S1": "1 Cu at 2.27 Å and 2 Ta at 2.42 Å", "S2": "1 Cu at 2.28 Å and 3 Ta (2 at 2.53 and 1 at 2.75 Å)", "S3": "2 Cu at 2.28 Å and 1 Ta at 2.28 Å"}, "shortest_distances_of_other_pairs_Å": {"Cu–Cu": 3.51, "Ta–Ta": 3.51}, "lowest_mixture_of_other_formulas": [{"formula": "Cu3TaS4", "space_group": "P-43m", "share_of_atoms": 0.533, "formation_energy_eV_per_atom": -0.722, "structure_is_from": "the Materials Project"}, {"formula": "TaS3", "space_group": "C2/m", "share_of_atoms": 0.267, "formation_energy_eV_per_atom": -0.946}, {"formula": "TaS2", "space_group": "P6_3/mmc", "share_of_atoms": 0.2, "formation_energy_eV_per_atom": -1.2, "structure_is_from": "the Materials Project"}], "energy_above_that_mixture_meV_per_atom": -42}, "measured": ["Measured at an unlisted temperature: a = 9.490 Å, b = 3.530 Å and c = 11.820 Å (Koninklijke Nederlandse Akademie van Wetenschappen, Series B: Physical Sciences: Proceedings 67, 289, 1964; COD 1539850). The relaxed volume is 0.5% larger. In the measured cell, the relaxed fractional coordinates put every atom within 0.14 Å of its measured place.", "The measured optical gap is about 1 eV, at an unstated temperature, by diffuse reflectance, on a powder, taken here to be of the form with space group Pnma (Heo et al., Chemistry of Materials, 2017).", "Measured: band gap 1.24 eV (photoluminescence).", "Measured: optical gap 1.0 eV (roughly, at an unstated temperature, by diffuse reflectance, on a powder).", "Measured: volume 19.80 Å³/atom (diffraction)."], "notes_on_the_results": {"notes": ["With a gap as narrow as this crystal's, r²SCAN can put the wrong valley lowest, as it does in Ge.", "Through its 4 S, Cu shares edges with 2 Ta, and corners with 2 Cu (Cu–S–Cu 101°) and 3 Ta. Through its 6 S, Ta shares edges with 2 Cu and 4 Ta, and corners with 3 Cu.", "Learned potentials relaxed some other structures of this formula and put them higher, and DFT didn't calculate them. The nearest are in space groups Cmc2_1 and Cmcm, and are estimated to lie about 120 and 120 meV per atom higher.", "The relaxed crystal is itself among the listed phases, one from the Materials Project, and the Materials Project or the COD lists a sample in its space group.", "No moments survive from a start with parallel spins.", "The band gap is indirect, from a point near k = (0, 0.06, 0) to a point near k = (0, 0, 0.39). At their nearest, the two edges' k-points lie 0.23 Å⁻¹ apart. The least direct gap lies at a point near k = (0, 0, 0.31). Here k is in the reciprocal axes of the conventional cell."]}, "run_times": {"relaxation_and_ground_state": ["r²SCAN single point, 4 runs (20 atoms): from 9 s (40 k-points) to 19 s (24 k-points, spin-polarised) on 4 vCPUs, summing to 59 s.", "r²SCAN relaxation (20 atoms, 60 k-points, 6 steps): 13 s on 16 vCPUs (AMD EPYC).", "r²SCAN single point with band energies, 2 runs (20 atoms, 56 k-points): 10 s (bands at 19 k-points) and 11 s (bands at 87 k-points) on 16 vCPUs (AMD EPYC).", "r²SCAN+SOC single point with band energies (20 atoms, 40 k-points, bands at 13 k-points): 27 s on 16 vCPUs (AMD EPYC).", "Together these used 20 vCPU-minutes."]}}